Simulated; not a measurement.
{"formula": "Ag2BeSiTe4", "space_group": "I-4", "property": "relaxed structure and formation energy", "method": {"name": "r²SCAN+rVV10", "program": "dft", "known_error": "On compounds with a large volume per atom in our tests, it missed measured formation enthalpies by 0.06 eV per atom and volumes by 1.7% on average. Its competing phases and elements may have used any of our builds. Put on one zero, their energies agreed within 0.13 meV per atom in nine of ten, but about one magnetic run in fifty ended in another state."}, "notes": ["A learned potential took the relaxation's first steps, and DFT finished it. No distortion of lower symmetry was looked for, except any that an order of spins or orbitals brings, so the crystal may be unstable against one.", "The values with spin–orbit coupling rest on a further run, with no atom moved. All the others leave it out.", "The hull is built from a list of measured and predicted phases of these elements, in the same method. Most of those were relaxed by a learned potential and then loosely by DFT, which in a few left the potential's cell as it was.", "In our tests the cohesive energies of 22 transition metals missed by 0.4 eV per atom on average, and a compound carries its elements' errors in proportion.", "A label such as Ag1 counts that element's sites, in the structure's order.", "The formation energy is relative to fcc Ag, hcp Be, diamond Si and trigonal Te.", "Our list of phases has no other structure of this formula, so none was compared.", "r²SCAN+rVV10 puts Cu's and Ag's filled d levels too high, so such a compound's gap is typically 0.6 to 1.1 eV too narrow, and can close.", "With spin–orbit coupling a gap in r²SCAN+rVV10 is usually too narrow, so it needn't be nearer the real one than the gap without."], "values": {"formation_energy_eV_per_atom": -0.174, "energy_above_hull_meV_per_atom": 4, "cohesive_energy_eV_per_atom": 3.31, "band_gap_eV": 1.25, "gap_is_direct": false, "least_direct_gap_eV": 1.4, "density_g_per_cm3": 5.74, "volume_Å3_per_atom": 27.61, "magnetic_order": "none", "formation_energy_with_spin_orbit_eV_per_atom": -0.165, "band_gap_with_spin_orbit_eV": 1.09, "least_direct_gap_with_spin_orbit_eV": 1.25, "dimensions_of_bonding": 3, "is_polar": false, "nearest_neighbours_Å": {"Be–Te": 2.44, "Si–Te": 2.54, "Ag–Te": 2.76}, "neighbours": {"Ag1": "4 Te at 2.76 Å [AgTe₄ tetrahedron, angles 104 to 120°]", "Ag2": "4 Te at 2.78 Å [AgTe₄ tetrahedron, angles 106 to 116°]", "Be": "4 Te at 2.44 Å [BeTe₄ tetrahedron]", "Si": "4 Te at 2.54 Å [SiTe₄ tetrahedron]", "Te": "1 Be at 2.44 Å, 1 Si at 2.54 Å and 2 Ag at 2.76 and 2.78 Å"}, "lowest_mixture_of_other_formulas": [{"formula": "Ag8SiTe6", "space_group": "Pmn2_1", "share_of_atoms": 0.469, "formation_energy_eV_per_atom": -0.085, "structure_is_from": "Alexandria"}, {"formula": "SiTe2", "space_group": "P2_1/c", "share_of_atoms": 0.281, "formation_energy_eV_per_atom": -0.082, "structure_is_by_analogy": true}, {"formula": "BeTe", "space_group": "F-43m", "share_of_atoms": 0.25, "formation_energy_eV_per_atom": -0.461, "structure_is_from": "the Materials Project"}], "energy_above_that_mixture_meV_per_atom": 4}, "structure": {"cell": {"a": 6.231, "c": 11.378}, "sites": [["Ag", "2a", 0, 0, 0], ["Ag", "2c", 0, 0.5, 0.25], ["Be", "2b", 0, 0, 0.5], ["Si", "2d", 0, 0.5, 0.75], ["Te", "8g", 0.2119, 0.2455, 0.6205]], "relaxed_in": "r²SCAN+rVV10", "before_relaxation": {"source": "a calculated one from the Alexandria database", "space_group": "I-4", "cell": {"a": 6.29, "c": 11.565}, "sites": [["Ag", "2a", 0, 0, 0], ["Ag", "2c", 0, 0.5, 0.25], ["Be", "2b", 0, 0, 0.5], ["Si", "2d", 0, 0.5, 0.75], ["Te", "8g", 0.2113, 0.2445, 0.6201]]}}, "notes_on_the_results": {"notes": ["Through its 4 Te, each Ag shares corners with 4 Ag (Ag–Te–Ag 99°), 4 Be and 4 Si. Through its 4 Te, Be shares corners with 8 Ag and 4 Si. Through its 4 Te, Si shares corners with 8 Ag and 4 Be.", "The relaxed crystal is itself among the listed phases, one from Alexandria.", "No moments survive from a start with parallel spins.", "The band gap is indirect, from Γ to the zone-boundary point k = (0.5, 0.5, 0). The least direct gap lies at Γ. Here k is in the reciprocal axes of the conventional cell."]}, "run_times": {"relaxation_and_ground_state": ["The learned potential PET-MAD, first guess at the structure, which DFT may not use (8 atoms): 15 s on 4 vCPUs (AMD EPYC).", "r²SCAN+rVV10 single point, 3 runs (8 atoms): from 8 s (32 k-points) to 20 s (200 k-points) on 4 vCPUs, summing to 40 s.", "r²SCAN+rVV10 relaxation (8 atoms, 36 k-points, 7 steps): 14 s on 4 vCPUs (AMD EPYC).", "r²SCAN+rVV10 single point with band energies, 2 runs (8 atoms, 4×4×4 k-mesh): 13 s (bands at 23 k-points) and 20 s (bands at 63 k-points) on 4 vCPUs (Intel Xeon).", "r²SCAN+rVV10+SOC single point with band energies, 2 runs (8 atoms, 32 k-points): 9 s (bands at 8 k-points) and 12 s (with a search for the band edges over many further k-points) on 16 vCPUs (AMD EPYC).", "Together these used 12 vCPU-minutes."]}}